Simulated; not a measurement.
{"formula": "La5Ru3Al2", "space_group": "I2_13", "property": "Bader charges", "method": {"name": "r²SCAN, with Bader's analysis of the density", "program": "our DFT code", "known_error": "In our tests on over 100 crystals, our DFT code's and VASP's mean charges of an element differed by 0.01 e in the median, and by about 0.3 e at most, in perchlorates, where our DFT code's match a calculation with all the electrons."}, "notes": ["Sites are numbered by element in the order of the structure's list, and are given only where an element's atoms differ by 0.05 e or more.", "A Bader charge is not an oxidation state: in a salt it's usually smaller, and in an alloy it also counts how the atoms share the space.", "Our own script averages the atoms' charges, and gives any maximum of the density on a bond between two like atoms of a non-metal or metalloid to those atoms.", "Electrons between the atoms, as in an electride, count as an atom's unless the density has a maximum there."], "structure": {"cell": {"a": 9.952}, "sites": [["La", "8a", 0.1049, 0.1049, 0.1049], ["La", "12b", 0.4405, 0, 0.25], ["Ru", "12b", 0.8655, 0, 0.25], ["Al", "8a", 0.2924, 0.2924, 0.2924]], "relaxed_in": "r²SCAN", "starting_structure": "a calculated one from the Materials Project"}, "values": {"mean_charges_e": {"La": 1.08, "Ru": -2.26, "Al": 0.69}, "charges_of_unlike_sites_e": {"La1": 0.98, "La2": 1.15}, "mean_basin_volumes_Å3": {"La": 24.4, "Ru": 31.0, "Al": 15.7}}, "ground_state": {"method": "r²SCAN", "program": "our DFT code", "energy_above_hull_meV_per_atom": 0, "magnetic_order": "none"}, "run_times": {"this_property": ["Our DFT code, r²SCAN single point with Bader charges (20 atoms, 6×6×6 k-mesh): 21 s on 16 vCPUs (AMD EPYC)."]}}